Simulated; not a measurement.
{"formula": "Ba2TiS4", "space_group": "P2_1/m", "property": "effective masses", "method": {"name": "r²SCAN+rVV10 without spin–orbit coupling or phonons, as the bare bands' conductivity masses, averaged over each edge's carriers at 300 K", "program": "The DFT code and BoltzTraP2 26.3.1", "known_error": "In our tests against HSE06 with spin–orbit coupling, r²SCAN's mean masses were 8% off for the electrons of 12 semiconductors and 13% off for the holes of nine, which were mostly too light."}, "notes": ["A carrier's mass is the harmonic mean over directions.", "The distance to the next band is the least at one k-point, among the states within 0.1 eV of the edge.", "Coordinates of k are in the reciprocal axes of the conventional cell.", "The remaining notes are on the crystal's structure and ground state.", "The gap in r²SCAN+rVV10 is typically 20 to 30% too narrow, by our tests."], "caution": "Some of these results are doubtful; see the notes after them.", "structure": {"cell": {"a": 6.809, "b": 6.763, "c": 8.972, "beta": 109.54}, "sites": [["Ba", "2e", 0.2054, 0.25, 0.0388], ["Ba", "2e", 0.299, 0.25, 0.5794], ["Ti", "2e", 0.791, 0.25, 0.2116], ["S", "2e", 0.5777, 0.25, 0.3582], ["S", "2e", 0.63, 0.25, 0.9462], ["S", "4f", -0.0097, 0.0059, 0.7241]], "relaxed_in": "r²SCAN+rVV10", "starting_structure": "a calculated one from the Alexandria database"}, "values": {"electron_mass_mₑ": 1.9, "electron_masses_by_direction_mₑ": {"along b": 1.1, "at 7° from c": 1.6, "at 7° from the normal to the bc plane": 10}, "electron_density_of_states_mass_mₑ": 3.4, "effective_density_of_conduction_states_at_300_K_per_cm3": 1.5e+20, "conduction_bottom_at": "near k = (0.21, 0, 0.02)", "distance_to_the_next_conduction_band_eV": 0.11, "hole_mass_mₑ": 1.6, "hole_masses_by_direction_mₑ": {"along b": 0.67, "at 7° from a": 3.3, "at 7° from the normal to the ab plane": 12}, "hole_density_of_states_mass_mₑ": 3.4, "effective_density_of_valence_states_at_300_K_per_cm3": 1.5e+20, "valence_top_at": "near k = (0.43, 0, 0.25)", "distance_to_the_next_valence_band_eV": 0.0}, "ground_state": {"method": "r²SCAN+rVV10", "program": "dft", "energy_above_hull_meV_per_atom": 0, "magnetic_order": "none"}, "notes_on_the_results": {"notes": ["HSE06 puts the conduction bottom at zone-boundary point k = (0.5, 0, 0), so the electrons' masses may differ from these."]}, "run_times": {"this_property": ["r²SCAN+rVV10 single point with band energies, 5 runs (14 atoms, 24 k-points): from 8 s (bands at 48 k-points) to 26 s (bands at 263 k-points) on 16 vCPUs (AMD EPYC), summing to 96 s.", "r²SCAN+rVV10 single point with band energies (14 atoms, 24 k-points, bands at 2 k-points): 13 s on 4 vCPUs (AMD EPYC).", "BoltzTraP2, band interpolation and Boltzmann transport (14 atoms, 10 bands, 534 irreducible k-points): 8 s on 4 vCPUs (AMD EPYC).", "Together these used 27 vCPU-minutes."]}}